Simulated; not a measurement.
{"step": "Rh(acac)3* → Rh(acac)2* + acac*", "covered_by": "B*, 37 in the cell, or 23.5 a nm²", "abbreviations": {"acac": "acetylacetonate, C5H7O2"}, "face": "Rh(111)", "about": "Part of a network of reactions for the thermal atomic layer deposition of Rh on itself. The slab was cut from the crystal at rev-vdW-DF2's lattice (a = 3.811 Å), and is 6.6 Å thick, with its lowest 50% of atoms held. In rev-vdW-DF2's tests of this slab with Cl, CO and an adatom, a finer k-mesh than the energies' moved an energy of adsorption by up to 0.01 eV (0.6%), a wider cell (where the site was the same) by 0.04 eV (2.1%), and more held layers by 0.06 eV (3.0%), where the percentages are of those energies' mean size. The clean slab has no moment in rev-vdW-DF2, but r²SCAN+rVV10 has a magnetic state that is 3 meV an atom lower, which isn't used.", "method": "Plane-wave PAW DFT in our DFT code. rev-vdW-DF2 made the structures and vibrations, from starts that learned potentials proposed, and r²SCAN+rVV10, optB88-vdW and RPBE are single points on those structures. optB88-vdW is close kin to rev-vdW-DF2, so their agreement shows little. RPBE has no dispersion, so it binds large fragments too weakly, to the slab and to each other. A star marks what is adsorbed. Energies are electronic, with no zero-point energy unless they say so. PET-MAD ran with D3 dispersion. The slab is Rh100, with its lowest 50 atoms held, in a cell of 1.57 nm² by 30 Å, with a dipole correction. Its k-mesh is 2×2 shifted for structures and 3×3 for energies, which are extrapolated from a Gaussian smearing of 0.2 eV. Each energy had a search for lower electronic states. rev-vdW-DF2's also tested for a magnet, and the other methods have spin only where it found one. In a bond or a structure the slab's atoms are marked (s) and the layer's (l), and z is from the slab's highest atom under the layer alone. Atoms count as bonded within 1.22 times the sum of their covalent radii plus 0.1 Å, and hollows of different stacking aren't told apart. Wavenumbers are with the slab held still, so by the reduced mass the stretch of a bond to one of its atoms is too low, by up to about half where that atom is much the lighter. The layer is held still too, so the stretch of a heavy atom's bond to one of its light atoms can be several times too low. The layer serves as the surface. Its atoms stay near their places in the lowest arrangement found in which all touch the slab, and none of the slab's moves by over about 1.8 Å. Each energy is taken against that layer alone. Whatever the equation names is added to the whole layer. Whether such a layer would form, or last at a process's temperature, isn't tested here. Each reactant and product is at its lowest found, in a cell of its own with the whole layer. But Rh(acac)3* was sought by landing the free molecule, so a lower form may lie behind a barrier. A path may pass through such a form, and the values still count from the given one.", "the_layer_alone_in_rev-vdW-DF2": {"copies_by_their_bonds": {"B to 3 Rh": 19, "B to 2 Rh": 11, "B to 1 Rh": 7}, "contacts_of_bonding_length_between_copies": {"B–B": 61}}, "search": "The learned potential PET-MAD began 32 scans, and refined the lowest. DFT tried 2 of its lowest paths, and a lower one may exist. Moves between sites are taken to be faster than the step.", "known_errors": ["Against 15 barriers of small molecules on Ru, Rh, Ir and NiAl, derived from measurements (three are those of functionals that match molecular beams, one of them RPBE), the mean absolute error was 0.41 eV (46% of the mean size) in rev-vdW-DF2, 0.50 (55%) in r²SCAN+rVV10, 0.35 (39%) in optB88-vdW and 0.16 (18%) in RPBE. On average rev-vdW-DF2 put the 7 from the gas 0.56 eV (77%) too low, the 5 splittings on the surface 0.29 eV (31%) too low and the 3 recombinations 0.28 eV (22%) too high. In rev-vdW-DF2, 29 differences between them of over 0.2 eV (0.87 on average) were 58% off, and 86% had the right sign. So rev-vdW-DF2 missed our pass mark (0.2 eV and 25%, with differences under 50% off and 85% right in sign). RPBE met it. Trends between faces are barely tested. No measured case had a halogen, a precursor or a large ligand, or was on Mo or a silicide.", "In all 26 whole reactions that were checked against tabulated enthalpies (of metal halides, carbonyls and RuO₄), all four methods put the way from the gaseous precursor to the film too far uphill, by a mean 1.6 to 1.9 eV a molecule (47% to 57% of the mean size). Their spread doesn't show this error, and how it's shared among the steps is unknown.", "That check is of clean faces. Among spectators only two values were checked, water's binding among O on Ru and CO's barrier to burning among O on Rh (with 0.44 of a layer, against the measured 0.5), and the mean absolute error was 0.18 eV (20% of the mean size) in rev-vdW-DF2, 0.33 (37%) in r²SCAN+rVV10, 0.18 (21%) in optB88-vdW and 0.27 (30%) in RPBE. These are too few for a pass.", "A lower arrangement may exist. A fragment that is no step's reactant has seldom had such a start.", "Of 161 random states and tops on covered faces, a search twice as long from another seed found one lower by over 0.1 eV for 29 (18%), by 1.12 eV at most, and only a higher one for 25. It found one for 1 of the 2 that had none.", "In 14 random cases with no spin in the narrower cells, VASP's r²SCAN+rVV10 gave the saddles' heights over their two ends within 0.008 eV of this program's on average (1.0% of their mean size), and 0.04 eV at worst."], "outcome": "The top is a saddle that was converged on DFT's forces, with a negative curvature along its mode. DFT relaxations from its two sides gave the structures before and after it. Those could stop at 0.05 eV/Å, so either may be a shelf and no true minimum. It's the highest point of a path of several stages, not all of which DFT followed.", "top_above_the_reactants_eV": {"covered": {"rev-vdW-DF2": 0.94, "r²SCAN+rVV10": 1.13, "optB88-vdW": 0.82, "RPBE": 1.53, "range": "0.71 eV, 64% of their mean size (0.31 eV without RPBE)"}}, "top_above_the_free_molecule_eV": {"covered": {"rev-vdW-DF2": -0.64, "r²SCAN+rVV10": -0.59, "optB88-vdW": -0.93, "RPBE": 1.78, "range": "2.71 eV, 275% of their mean size (0.34 eV without RPBE)", "signs": "differ, but only by RPBE's"}}, "rates": {"about": "By transition-state theory, at kT/h over the highest in free energy of the top and the two sides, with no tunnelling, diffusion or count of equivalent paths. Where two fragments meet, a constant is per site, and is to be multiplied by both coverages. The adsorbate's atoms vibrate harmonically on a rigid slab, with imaginary modes and those under 50 cm⁻¹ raised to that, which understates the entropy of what is loosely bound. They leave out the layer's own vibrations and the entropy of its arrangements. The products apart have no energy here, so no rise to them is counted.", "°C": [200, 300, 400], "forward": {"rev-vdW-DF2_zero_point_change_to_the_top_eV": -0.07, "rev-vdW-DF2_prefactor_over_the_top_at_300_°C_per_s": "3.8e+12", "log10_rate_constant_per_s": {"rev-vdW-DF2": [3.2, 4.9, 6.1], "r²SCAN+rVV10": [1.2, 3.2, 4.7], "optB88-vdW": [4.5, 6.0, 7.0], "RPBE": [-3.1, -0.3, 1.7], "range": [7.6, 6.3, 5.3], "range_without_RPBE": [3.3, 2.8, 2.3]}}, "from_the_gas": {"about": "Of an ideal gas that is trapped at every collision, and then either leaves or takes this step, on 15 sites a nm².", "collisions_per_site_and_s_at_10_Pa": [4000.0, 3700.0, 3400.0], "log10_chance_per_collision": {"rev-vdW-DF2": [-1.3, -2.3, -3.0], "r²SCAN+rVV10": [-1.7, -2.7, -3.4], "optB88-vdW": [0.0, -0.2, -0.9], "RPBE": [-27.0, -23.6, -21.1], "range": [27.0, 23.4, 20.2], "range_without_RPBE": [1.7, 2.5, 2.5]}}}, "in_rev-vdW-DF2": {"apart": {"Rh(acac)3*": "C to 1 B", "Rh(acac)2*": "Rh to 5 B and 1 Rh; C to 1 B (×4); O to 1 B (×2)"}, "along_the_path": {"before": {"eV_against_the_top_on_the_structures_mesh": -0.18, "parting_Rh1–O21_Å": 2.14, "bonded": "Rh to 2 B; C to 1 B; O to 1 B"}, "top": {"eV_against_the_top_on_the_structures_mesh": 0.0, "parting_Rh1–O21_Å": 2.57, "bonded": "Rh to 1 B; C to 1 B; O to 1 B"}, "after": {"eV_against_the_top_on_the_structures_mesh": -1.93, "parting_Rh1–O21_Å": 4.29, "bonded": "Rh to 3 B; C to 1 B; O to 1 B (×2)"}}, "at_the_top": {"bonds_to_the_slab_Å": {"Rh1–B(l)": [2.4], "C8–B(l)": [1.7], "O21–B(l)": [1.43]}, "own_bonds_Å": {"C2–C6": 1.5, "Rh1–O7": 2.09, "C6–O7": 1.25, "C6–C8": 1.47, "C8–C10": 1.49, "C10–C11": 1.5, "Rh1–O15": 2.02, "C10–O15": 1.25, "C16–C20": 1.5, "C20–O21": 1.36, "C20–C22": 1.36, "C22–C24": 1.47, "C24–C25": 1.52, "C24–O29": 1.23, "C30–C34": 1.51, "Rh1–O35": 2.07, "C34–O35": 1.28, "C34–C36": 1.4, "C36–C38": 1.41, "C38–C39": 1.51, "Rh1–O43": 2.02, "C38–O43": 1.28}, "bader_charge_e": -0.66, "bader_charges_e": {"Rh1": 1.05, "C2": 0.01, "C6": 0.86, "O7": -1.05, "C8": -0.4, "C10": 0.85, "C11": 0.01, "O15": -1.04, "C16": 0.01, "C20": 0.55, "O21": -1.31, "C22": -0.04, "C24": 0.97, "C25": -0.02, "O29": -1.1, "C30": 0.02, "C34": 0.75, "O35": -1.05, "C36": -0.06, "C38": 0.74, "C39": 0.01, "O43": -1.05}, "work_function_eV": {"the_layer_alone": 5.3, "with_it": 3.84}, "moment_of_the_cell_μB": 0.63, "wavenumbers_cm-1": "69i 35 45 52 59 67 73 75 79 85 87 90 94 110 120 123 130 132 147 157 174 179 184 188 206 208 218 230 247 255 274 278 285 300 305 367 372 394 428 434 442 481 504 517 542 553 595 604 625 633 640 651 668 681 767 800 853 892 900 913 924 936 970 987 990 995 996 1000 1006 1009 1009 1012 1012 1017 1025 1150 1165 1183 1189 1209 1248 1320 1330 1335 1338 1342 1345 1349 1369 1390 1400 1404 1407 1411 1412 1414 1414 1421 1423 1424 1426 1448 1504 1529 1551 1567 1579 1667 2925 2927 2931 2934 2944 2956 2980 2987 2989 2997 2999 3012 3012 3039 3046 3049 3057 3059 3074 3076 3107"}}, "notes": ["Rh(acac)3* is taken as it lands from the gas, with no full bond from its Rh to the slab. A form with one may be much lower, and may be the one in which it lands on another face.", "Rh(acac)2* is bound differently on the clean face (Rh to 2 Rh; C to 1 Rh (×5); O to 1 Rh (×3)), so the two faces' values are of unlike states.", "The clean face's top is no saddle.", "The two faces' tops are bound in unlike ways, so their difference includes a change of path.", "In RPBE the reactant lies above the free molecule at this structure, so barriers and rates from that state mean little there."], "doubts": ["Some of these results are doubtful; see the notes after them."], "notes_on_the_results": {"doubts": ["Rh(acac)3* moves an atom of the slab or the layer by 0.85 Å, so it doesn't simply lie on the face as that was cut.", "Rh(acac)2* moves an atom of the slab or the layer by 1.56 Å, so it doesn't simply lie on the face as that was cut.", "The top moves an atom of the slab or the layer by 0.93 Å, so it doesn't simply lie on the face as that was cut.", "The top has a moment, but r²SCAN+rVV10 would make the whole slab a magnet. So that method ran without spin, and its energy includes rev-vdW-DF2's change with spin, of -0.04 eV.", "The clean face's top has a moment, but r²SCAN+rVV10 would make the whole slab a magnet. So that method ran without spin, and its energy includes rev-vdW-DF2's change with spin, of -0.07 eV."]}, "run_times": ["a search for a fragment's layers with the learned potential PET-MAD (137 atoms): 9,647 s on 16 vCPUs (Intel Xeon).", "anneals by molecular dynamics, and relaxations with a learned potential, and not DFT (137 atoms): 132 s on one shared H100.", "relaxations with a learned potential, and not DFT (137 atoms): 2 s on one shared H100.", "rev-vdW-DF2 relaxation of a slab in our DFT code, 5 runs (137 atoms): 223 to 568 s each on 16 vCPUs (AMD EPYC, Intel Xeon).", "rev-vdW-DF2 single point on a slab in our DFT code, with a search for lower electronic states, 3 runs (137 to 180 atoms): 84 to 3,332 s each on 16 vCPUs (AMD EPYC, Intel Xeon).", "a search for a fragment's poses with the learned potential PET-MAD (180 atoms): 2,679 s on 16 vCPUs (AMD EPYC).", "a search for a step's saddles with the learned potential PET-MAD (180 atoms): 4,629 s on 16 vCPUs (AMD EPYC).", "rev-vdW-DF2 search for a saddle and its ends in our DFT code, with the learned potential PET-MAD choosing the steps (180 atoms): 32,289 s on 16 vCPUs (Intel Xeon).", "a run of our DFT code that needed more memory (137 atoms): 416 s on 16 vCPUs (AMD EPYC).", "rev-vdW-DF2 single point on a slab in our DFT code, with a search for lower electronic states, 2 runs (137 to 180 atoms): 531 to 2,035 s each on 32 vCPUs (AMD EPYC, Intel Xeon).", "r²SCAN+rVV10 single point on a slab in our DFT code, with a search for lower electronic states, 2 runs (137 to 180 atoms): 478 to 609 s each on 16 vCPUs (AMD EPYC).", "optB88-vdW single point on a slab in our DFT code, with a search for lower electronic states (137 atoms): 201 s on 16 vCPUs (AMD EPYC).", "RPBE single point on a slab in our DFT code, with a search for lower electronic states (137 atoms): 216 s on 16 vCPUs (AMD EPYC).", "optB88-vdW single point on a slab in our DFT code, with a search for lower electronic states (180 atoms): 833 s on 32 vCPUs (Intel Xeon).", "RPBE single point on a slab in our DFT code, with a search for lower electronic states (180 atoms): 1,612 s on 32 vCPUs (Intel Xeon).", "rev-vdW-DF2 force constants of an adsorbate by finite differences in our DFT code, 8 runs (180 atoms): 2,977 to 7,606 s each on 16 vCPUs (AMD EPYC, Intel Xeon)."]}